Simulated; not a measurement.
{"formula": "BaCuMgSe3", "space_group": "Cmcm", "property": "optical response and colour of a metal", "method": {"name": "r²SCAN", "program": "dft", "known_error": "In our tests on 21 metals, its reflectance near 633 nm missed the measured one by 4 percentage points in the median, but by 19 to 28 in copper, TiN and AuAl₂, and in an earlier test by 38 in VN."}, "notes": ["The spectrum is that of independent particles, without local fields or spin–orbit coupling. The free electrons' damping isn't calculated, but taken as 0.1 eV. The transitions between bands are smeared by 0.1 eV, and their lifetimes, which would smooth peaks and dips, are left out.", "A reflectance is a flat surface's at normal incidence, and the colour is that of its mirror reflection in daylight. They and ε are means over polarisations. The film is free-standing and has that mean ε, and the sunlight is AM1.5G. The sphere is far smaller than the wavelength, and a value for a range is a mean over photon energy. The dip is the lowest clear local minimum from 390 to 750 nm, and its place is only rough.", "The lowest plasmon is taken as the first energy at which ε₁ rises through zero with an ε₂ under 2, or under 5 if that zero is sharp. The strongest peak of energy loss can lie far higher."], "structure": {"cell": {"a": 4.118, "b": 13.56, "c": 10.428}, "sites": [["Ba", "4c", 0, 0.2506, 0.25], ["Cu", "4c", 0, 0.5359, 0.25], ["Mg", "4a", 0, 0, 0], ["Se", "4c", 0, 0.9433, 0.25], ["Se", "8f", 0, 0.3681, 0.5549]], "relaxed_in": "r²SCAN", "starting_structure": "a calculated one from the Alexandria database"}, "values": {"unscreened_plasma_energy_of_free_electrons_eV": 1.88, "least_unscreened_plasma_energy_over_polarisations_eV": 1.36, "polarisation_of_plasmon_and_onset": "along a", "lowest_plasmon_eV": 1.37, "interband_onset_eV": null, "width_of_clear_window_above_plasmon_eV": 0.0, "reflectance_percent": {"450 nm": 17, "550 nm": 13, "633 nm": 8, "650 nm": 8}, "permittivity_at_633_nm": {"ε1": 3.0, "ε2": 0.55}, "dip_in_reflectance": {"wavelength_nm": 650, "reflectance_percent": 8}, "interband_ε2": {"0.5 eV": 26, "0.75 eV": 8.0, "1 eV": 4.1, "1.25 eV": 2.6, "1.5 eV": 1.7, "2 eV": 0.4, "3 eV": 0.66, "5 eV": 8.2}, "colour_CIELAB": {"L*": 42, "a*": -6, "b*": -10, "C*": 11}, "sunlight_absorbed_by_an_opaque_piece_percent": 75, "daylight_through_a_10_nm_film_percent": 92, "width_of_hyperbolic_range_eV": 0.0, "absorption_of_a_small_sphere_in_water_um2_per_um3": {"400 to 700 nm": 2.6, "700 to 1350 nm": 17}, "mean_interband_ε2_from_800_to_2500_nm": 7.1}, "ground_state": {"method": "r²SCAN", "program": "dft", "energy_above_hull_meV_per_atom": 71, "magnetic_order": "none"}, "notes_on_the_results": {"notes": ["The free electrons' plasma energy is 1.88 eV (2.5 along a, 1.5 along b and 1.4 along c). The plasmon is given for light polarised along a, where the crystal conducts best. With the transitions between bands, the lowest plasmon lies at 1.37 eV, where that polarisation's ε₁ rises through zero and ε₂, with the free electrons' part, is 1.7. By axis, the lowest plasmons are: 1.37 eV along a, none under 8 eV (a zero at 1.24 eV is too damped) along b and 1.30 eV (a zero at 0.14 eV is too damped) along c.", "Up to 8 eV, the mean ε₂ of the transitions between bands has a local peak of 9.8 at 5.2 eV. For light polarised along a, the ε₂ of the transitions between bands is already over 1 at 0.3 eV, the lowest energy that is looked at, so no onset is given. But it falls under 1 higher up. Counting only energies below 5 eV, it stays there longest from 1.99 eV, and that stretch ends at 3.50 eV. It is over 1 at the plasmon, so no clear window, in which it would stay under 1, opens there.", "At 633 nm, depending on the polarisation, it reflects 7% along a, 7% along b and 11% along c, a contrast of 4 points.", "Between 0.5 and 5 eV, a small sphere of it in water absorbs with its most prominent peak at 1.08 eV, where its cross-section for each volume is 30 μm² per μm³ and ε is −2.6 + 2.7i for the polarisation that absorbs most. The sphere's plasmon needs ε₁ near −3.5 and a small ε₂.", "From 7.13 eV to 7.41 eV, ε₁ is negative for one polarisation and positive for another, and that is the widest of several such stretches. But to count as hyperbolic it has to be larger in size than ε₂ in both, and no such range is 0.05 eV wide. Within that stretch it comes nearest at 7.32 eV, where ε is −0.73 + 7.6i along a, 0.54 + 6.9i along b and 0.76 + 7.8i along c."]}, "run_times": {"this_property": ["r²SCAN single point with independent-particle optics (12 atoms, 288 k-points, 144-point k-mesh for the optics, 179 bands, k·p interpolation between the k-points): 3.1 min on 4 vCPUs (AMD EPYC)."]}}